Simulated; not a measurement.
{"formula": "Mg3Ni2Ga", "space_group": "Fd-3m", "property": "phonon-limited electrical resistivity", "method": {"name": "Harmonic phonons and their coupling to the electrons by linear response in r²SCAN, without spin–orbit coupling, and then the Boltzmann equation, whose result our own script scales to the converged plasma energy", "program": "dft", "known_error": "In our tests it gave 0.35 to 1.6 times the measured resistivities of 37 compounds, and typically 0.85 times."}, "notes": ["The mesh of phonons stands for a supercell 11 Å wide. The electrons' smearing of 0.4 eV, with which the phonons were calculated, can hide a weak charge-density wave. For the sums over the Fermi surface, the phonons and their coupling were interpolated onto a much denser mesh.", "The wire is a square one along an edge of the cubic cell, whose walls scatter every electron diffusely. Wires in other directions may differ: in our two tests on cubic metals, they gave up to 7% more in NiAl, and about twice as much in ReO₃.", "In our tests on 20 superconductors, λ in r²SCAN was typically 1.5 times the value inferred from experiment."], "caution": "Some of these results are doubtful; see the notes after them.", "structure": {"origin_choice": 2, "cell": {"a": 11.414}, "sites": [["Mg", "48f", 0.4293, 0.125, 0.125], ["Ni", "32e", 0.2057, 0.2057, 0.2057], ["Ga", "16c", 0, 0, 0]], "relaxed_in": "r²SCAN", "starting_structure": "a measured one from the Crystallography Open Database"}, "values": {"resistivity_300K_microohm_cm": 12, "resistivity_rise_300K_percent_per_K": 0.37, "resistivity_77K_microohm_cm": 1.5, "resistivity_of_8nm_wire_along_best_of_three_axes_300K_microohm_cm": 30, "current_weighted_mean_free_path_300K_nm": 14, "drude_lifetime_300K_fs": 23, "electronic_thermal_conductivity_by_wiedemann_franz_300K_W_per_m_K": 64, "plasma_energy_eV": 4.3, "root_mean_square_fermi_speed_1e6_m_per_s": 0.53, "states_of_both_spins_at_fermi_level_per_eV_per_atom": 0.39, "electron_phonon_coupling_lambda": 0.19, "transport_electron_phonon_coupling": 0.19, "phonon_energy_below_which_half_of_the_transport_coupling_lies_meV": 19, "phonon_energy_below_which_half_of_the_resistivity_at_77K_lies_meV": 18}, "ground_state": {"method": "r²SCAN", "program": "dft", "energy_above_hull_meV_per_atom": 0, "magnetic_order": "none"}, "notes_on_the_results": {"notes": ["The density of states is averaged over much less than 0.1 eV, and a mean over that range differs from it.", "In μΩ cm, the resistivity is 1207 times the transport coupling, λ_tr, over the square of the plasma energy in eV, times 0.94 for how fully 300 K excites the phonons, and times 0.96 for the rest: the current favours the states that scatter least, and the bands change within kT of the Fermi level. The rise with temperature and the value at 77 K are by Ziman's formula, which at 77 K lay 10 to 80% above the full Boltzmann equation in our tests.", "The mean free path isn't scaled to the converged plasma energy, and its convergence with the mesh for the Fermi surface wasn't checked. With an eighth of the points on the mesh for the Fermi surface, the resistivity comes out 1% higher, and the wire's differs by 1%. The full mesh's density of states is within 3% of the converged one. The phonons' own mesh wasn't refined. At q = (0.5, 0.5, 0.5) in the reciprocal axes of the cell that is given, where a distortion would double the primitive cell, the phonons are merely interpolated, so an instability there could be missed."]}, "run_times": {"this_property": ["r²SCAN single point, 2 runs (24 atoms): 10 s (3×3×3 k-mesh) and 22 s (6×6×6 k-mesh) on 4 vCPUs (AMD EPYC).", "r²SCAN relaxation (24 atoms, 5×5×5 k-mesh, 2 steps): 10 s on 16 vCPUs (AMD EPYC).", "r²SCAN DFPT electron–phonon coupling with its ground state, Boltzmann resistivity and Eliashberg equations (24 atoms, 108 k-points, 4-point q-mesh, 2,048-point fine k- and q-mesh): 84 min on 60 vCPUs (Intel Xeon).", "Together these used 84 vCPU-hours."]}}